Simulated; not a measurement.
{"formula": "V2Ni21B6", "space_group": "Fm-3m", "property": "Bader charges", "method": {"name": "r²SCAN, with Bader's analysis of the density", "program": "our DFT code", "known_error": "In our tests on over 100 crystals, our DFT code's and VASP's mean charges of an element differed by 0.01 e in the median, and by about 0.3 e at most, in perchlorates, where our DFT code's match a calculation with all the electrons."}, "notes": ["Sites are numbered by element in the order of the structure's list, and are given only where an element's atoms differ by 0.05 e or more.", "A Bader charge is not an oxidation state: in a salt it's usually smaller, and in an alloy it also counts how the atoms share the space.", "Our own script averages the atoms' charges, and gives any maximum of the density on a bond between two like atoms of a non-metal or metalloid to those atoms.", "Electrons between the atoms, as in an electride, count as an atom's unless the density has a maximum there."], "caution": "The crystal's structure or ground state is in some doubt; see the notes after the results.", "values": {"mean_charges_e": {"V": 1.23, "Ni": -0.04, "B": -0.27}, "charges_of_unlike_sites_e": {"Ni1": 0.18, "Ni2": -0.05, "Ni3": -0.05}, "mean_basin_volumes_Å3": {"V": 9.8, "Ni": 10.2, "B": 7.0}}, "structure": {"cell": {"a": 10.341}, "sites": [["V", "8c", 0.25, 0.25, 0.25], ["Ni", "4a", 0, 0, 0], ["Ni", "32f", 0.3813, 0.3813, 0.3813], ["Ni", "48h", 0, 0.1702, 0.1702], ["B", "24e", 0.2693, 0, 0]], "relaxed_in": "r²SCAN", "starting_structure": "a calculated one from the Materials Project"}, "ground_state": {"method": "r²SCAN", "program": "our DFT code", "energy_above_hull_meV_per_atom": 6, "magnetic_order": "ferrimagnetic", "kind_of_order_is_decided_in_this_method": false}, "notes_on_the_results": {"notes": ["The remaining notes are on the crystal's structure and ground state.", "DFT often gives a metal weak moments that the real one lacks, so this one's may not be real."]}, "run_times": {"this_property": ["Our DFT code, r²SCAN single point with Bader charges (29 atoms, 8×8×8 k-mesh, spin-polarised): 4.0 min on 16 vCPUs (Intel Xeon)."]}}